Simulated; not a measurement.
{"formula": "BaSrBiSbO6", "space_group": "P-1", "property": "orbital make-up of the electronic states", "method": {"name": "r²SCAN, with Löwdin's projections of the states", "program": "our DFT code", "known_error": "In our tests on 61 crystals, our DFT code and VASP agreed within 0.05 eV on a centre and 1 point on a share nine times in ten, but another choice of orbitals often changes a share by 10 to 60% of itself, and typically moves a centre by 0.1 eV, or by 0.3 for an early metal's d and 0.7 for a metal's p."}, "notes": ["Our DFT code projects the states on free atoms' orbitals, made orthogonal by Löwdin's method, and our own script averages over energy, so counts and shares are approximate.", "A shell's centre is the mean energy of the middle 80% of its filled states, over all its element's atoms, and its marks are the means around their 10% and 90% points. Its count includes its share of the bonds, so a formally empty shell has one too.", "What a shell has below the lowest energy that is counted, as in the 2s bands of N, O and F, is left out, so its count can be short.", "Energies are from the valence-band top, and states are counted down to −12 eV, or −17 for Ba 5p, Bi 6s and Sb 5s. A shell may have gaps between its marks, so its centre is a mean and needn't be a level. Weight in a distant band can pull a mark far out, and the centre too.", "The shares of the highest filled and the lowest empty state are means over any states that are degenerate with them. Those within 0.3 eV can differ, since a flatter band nearby can outweigh that state.", "The rest of the states lies in shells that aren't named, such as most elements' outer s, or in no orbital, as between the atoms. Most metals' empty p shells aren't projected on, so their neighbours' counts and shares take in part of that weight.", "The empty d shells of Ba and Sr are projected on for the shares, and not for the counts.", "The d shells of Ba and Sr are wide enough to take in part of the neighbours' states, so their weight in the filled states can be too high.", "These states are calculated without spin–orbit coupling, which would split Ba 5p, Bi 6p and Sb 5p.", "The remaining notes are on the crystal's structure and ground state.", "With spin–orbit coupling a gap in r²SCAN is usually too narrow, so it needn't be nearer the real one than the gap without."], "structure": {"cell": {"a": 5.999, "b": 6.007, "c": 8.468, "alpha": 89.58, "beta": 89.41, "gamma": 89.85}, "sites": [["Ba", "2i", 0.0041, 0.5198, 0.2505], ["Sr", "2i", 0.4905, 0.0302, 0.2476], ["Bi", "1a", 0, 0, 0], ["Bi", "1h", 0.5, 0.5, 0.5], ["Sb", "1b", 0, 0, 0.5], ["Sb", "1e", 0.5, 0.5, 0], ["O", "2i", 0.0861, 0.9965, 0.7289], ["O", "2i", 0.2075, 0.2542, 0.462], ["O", "2i", 0.2378, 0.299, 0.0275], ["O", "2i", 0.2557, 0.7955, 0.4502], ["O", "2i", 0.3098, 0.7691, 0.0454], ["O", "2i", 0.439, 0.5389, 0.77]], "relaxed_in": "r²SCAN", "starting_structure": "a calculated one from the Alexandria database"}, "values": {"filled_shells": {"Ba 5p": {"electrons_per_atom": 5.9, "centre_eV": -11.47, "lower_mark_eV": -11.6, "upper_mark_eV": -10.4}, "Bi 6s": {"electrons_per_atom": 1.8, "centre_eV": -8.29, "lower_mark_eV": -10.9, "upper_mark_eV": -0.6}, "Bi 6p": {"electrons_per_atom": 1.3, "centre_eV": -4.56, "lower_mark_eV": -7.1, "upper_mark_eV": -2.7}, "Sb 5s": {"electrons_per_atom": 0.7, "centre_eV": -8.37, "lower_mark_eV": -10.6, "upper_mark_eV": -5.8}, "Sb 5p": {"electrons_per_atom": 1.1, "centre_eV": -5.02, "lower_mark_eV": -6.7, "upper_mark_eV": -3.1}, "O 2p": {"electrons_per_atom": 5.2, "centre_eV": -2.75, "lower_mark_eV": -5.9, "upper_mark_eV": -1.4}}, "shares_within_0.3_eV_of_the_valence_band_top_percent": {"O 2p": 74, "Bi 6s": 20, "Sb 5p": 1, "the rest": 4}, "shares_within_0.3_eV_of_the_conduction_band_bottom_percent": {"Bi 6p": 37, "Sb 5s": 22, "O 2p": 21, "Ba 5d": 1, "Sr 4d": 1, "Sb 5p": 1, "the rest": 17}, "shares_of_the_highest_filled_state_percent": {"O 2p": 75, "Bi 6s": 21, "Sb 5s": 1, "the rest": 3}, "shares_of_the_lowest_empty_state_percent": {"Bi 6p": 38, "Sb 5s": 25, "O 2p": 19, "Ba 5d": 2, "Sr 4d": 1, "the rest": 16}}, "ground_state": {"method": "r²SCAN", "program": "our DFT code", "energy_above_hull_meV_per_atom": 19, "magnetic_order": "none"}, "notes_on_the_results": {"notes": ["The highest energy at which Ba 5p holds most of the states is −11.30 eV, with no empty range between that and the next filled states.", "The remaining notes are on the crystal's structure and ground state.", "Without spin–orbit coupling, a wide gap in r²SCAN of an oxide of Bi is typically within about 10% of the measured edge of absorption."]}, "run_times": {"this_property": ["Our DFT code, r²SCAN single point with density of states, 2 runs (20 atoms, 60 k-points, 630-point k-mesh for the density of states): 72 to 73 s each on 16 vCPUs (AMD EPYC).", "Of these, the runs added for the analysis of the shells (methods run: r²SCAN) used 19 vCPU-minutes.", "Of these, the runs added for the analysis of the band edges (methods run: r²SCAN) used 19 vCPU-minutes.", "A calculation may also rest on runs that weren't added for it."]}}